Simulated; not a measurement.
{"formula": "Sc2MnSi2", "space_group": "C2/m", "property": "magnetic moments under pressure", "method": {"name": "r²SCAN, from cells of slightly less and more volume with the shape and atoms relaxed, at 0 K", "program": "dft", "known_error": "In our tests of r²SCAN on three strongly magnetic metals, the net moment's fall with pressure was within 12% of the measured one in two of them, but three times too small in YFe₂, and in 29 crystals whose d ln m/d ln V was 1 or more, another meta-GGA found no magnetic order in half, and typically differed by a factor of two in the rest."}, "notes": ["The remaining notes are on the crystal's structure and ground state.", "r²SCAN can give a metal moments that are too large, or that the real one lacks, and can choose the wrong order."], "values": {"log_moment_slope_with_log_volume": 1.14, "hydrostatic_bulk_modulus_GPa": 100}, "structure": {"cell": {"a": 10.208, "b": 4.003, "c": 9.495, "beta": 117.76}, "sites": [["Sc", "4i", 0.0066, 0, 0.1777], ["Sc", "4i", 0.1844, 0, 0.6073], ["Mn", "4i", 0.2758, 0, 0.1326], ["Si", "4i", 0.366, 0, 0.9342], ["Si", "4i", 0.4832, 0, 0.6167]], "relaxed_in": "r²SCAN", "starting_structure": "a calculated one from the Alexandria database"}, "ground_state": {"method": "r²SCAN", "program": "dft", "energy_above_hull_meV_per_atom": 1, "magnetic_order": "antiferromagnetic"}, "notes_on_the_results": {"notes": ["With 2% less and more volume (steps of 0.02 in ln V), and the shape and atoms relaxed, in the same magnetic order, the pressure changes by +2.09 and −1.92 GPa, which is a bulk modulus of 100 GPa. Each 1% of volume changes a by 0.39%, b by 0.30% and c by 0.32%, and the angles too.", "The integral of the spin density's size, which is 0.84 μB per atom, changes by −2.33% when squeezed and by +2.24% when stretched, so d ln m/d ln V is 1.14."]}, "run_times": {"this_property": ["r²SCAN relaxation in a fixed cell, 7 runs (10 atoms, 540 k-points, spin-polarised): from 48 s (1 step) to 84 s (4 steps) on 16 vCPUs (AMD EPYC), summing to 8.0 min."]}}